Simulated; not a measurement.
{"formula": "ThGeO4", "space_group": "I4_1/amd", "property": "effective masses", "method": {"name": "r²SCAN without spin–orbit coupling or phonons, as the bare bands' conductivity masses, averaged over each edge's carriers at 300 K", "program": "The DFT code and BoltzTraP2 26.3.1", "known_error": "We have no test on the bands of thorium, whose masses depend strongly on the functional."}, "notes": ["A carrier's mass is the harmonic mean over directions.", "The distance to the next band is the least at one k-point, among the states within 0.1 eV of the edge.", "In reality an actinide's 5f bands are much changed by spin–orbit coupling and by correlation, which are left out, so the figures for any edge that is made of them are only a rough guide.", "Coordinates of k are in the reciprocal axes of the conventional cell.", "The remaining notes are on the crystal's structure and ground state.", "The gap in r²SCAN is typically 20 to 30% too narrow, by our tests."], "structure": {"origin_choice": 2, "cell": {"a": 7.258, "c": 6.556}, "sites": [["Th", "4a", 0, 0.75, 0.125], ["Ge", "4b", 0, 0.25, 0.375], ["O", "16h", 0, 0.0682, 0.1981]], "relaxed_in": "r²SCAN", "starting_structure": "a measured one from the Crystallography Open Database"}, "values": {"electron_mass_mₑ": 0.55, "electron_masses_by_direction_mₑ": {"in the ab plane": 0.71, "along c": 0.38}, "electron_density_of_states_mass_mₑ": 0.58, "effective_density_of_conduction_states_at_300_K_per_cm3": 1.1e+19, "conduction_bottom_at": "Γ", "distance_to_the_next_conduction_band_eV": 1.13, "hole_mass_mₑ": 1.1, "hole_masses_by_direction_mₑ": {"in the ab plane": 0.76, "along c": 20}, "hole_density_of_states_mass_mₑ": 7.1, "effective_density_of_valence_states_at_300_K_per_cm3": 4.8e+20, "valence_top_at": "zone-boundary point k = (1, 0, 0)", "distance_to_the_next_valence_band_eV": 0.0}, "ground_state": {"method": "r²SCAN", "program": "dft", "energy_above_hull_meV_per_atom": 0, "magnetic_order": "none"}, "notes_on_the_results": {"notes": ["Two bands meet at the valence top."]}, "run_times": {"this_property": ["r²SCAN single point with band energies, 2 runs (12 atoms, 4×4×4 k-mesh): 6 s (bands at 1 k-point) and 10 s (bands at 40 k-points) on 4 vCPUs (AMD EPYC).", "r²SCAN single point with band energies, 5 runs (12 atoms, 4×4×4 k-mesh): from 8 s to 13 s (both of those: bands at 320 k-points) on 16 vCPUs (AMD EPYC), summing to 50 s.", "BoltzTraP2, band interpolation and Boltzmann transport (12 atoms, 5 bands, 745 irreducible k-points): 25 s on 4 vCPUs (AMD EPYC).", "Together these used 16 vCPU-minutes."]}}